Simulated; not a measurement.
{"formula": "AgMnAuO4", "space_group": "Imma", "property": "Mössbauer parameters", "of": {"nucleus": "197Au"}, "method": {"name": "r²SCAN", "program": "dft", "known_error": "Those of linear gold(I) were 11 to 38% too small, and those of square-planar gold(III) up to 1.9 mm/s off, most of all where the measured one is near zero. These runs use the DFT code's usual PAW data, as the ground state did."}, "notes": ["The hyperfine field rests on the calculated magnetic order, leaves out its orbital and dipolar parts, which can be as large, and isn't given as a value. It has hardly been tested at this nucleus, and may be several times off.", "Spin–orbit coupling is left out, which can move the gradients at and beside Au. In our tests it moved some heavy elements' by next to nothing, and Bi's in Bi₂Se₃ by over half.", "The gradients are those of the magnetic state, whose order, uneven filling of the orbitals or slight distortion can give a site a gradient or an asymmetry that the structure's symmetry forbids.", "The remaining notes are on the crystal's structure and ground state.", "A non-collinear magnetic order, of which none was calculated, may be lower.", "In our tests on oxides, the gap in r²SCAN with a U missed measured ones by 0.5 eV on average, and was about as often too wide as too narrow.", "r²SCAN+U can choose the wrong magnetic order, or give one to a crystal that really has none."], "caution": "The crystal's structure or ground state is in some doubt; see the notes after the results.", "values": {"sites": {"Au": {"isomer_shift_mm_per_s": null, "quadrupole_splitting_mm_per_s": 1.92, "Vzz_1e21_V_per_m2": 17.0, "asymmetry": 0.64, "Vzz_axis": "along a", "contact_hyperfine_field_T": null}}}, "structure": {"cell": {"a": 5.666, "b": 6.003, "c": 10.383}, "sites": [["Ag", "4e", 0, 0.25, 0.6152], ["Mn", "4c", 0.25, 0.25, 0.25], ["Au", "4a", 0, 0, 0], ["O", "8h", 0, 0.0458, 0.2612], ["O", "8i", 0.2227, 0.25, 0.058]], "relaxed_in": "r²SCAN+U (U = 1.7 eV on Mn)", "starting_structure": "a calculated one from the Alexandria database"}, "ground_state": {"method": "r²SCAN+U", "program": "dft", "energy_above_hull_meV_per_atom": 112, "magnetic_order": "antiferromagnetic"}, "notes_on_the_results": {"notes": ["The parameters are for atoms at rest. Velocities are for the γ ray of 77.3 keV. They are calculated without the U, on the structure and in the magnetic order that r²SCAN+U gave. The splitting has the sign of eQVzz, for the ground level's tabulated quadrupole moment Q of +547 mb (Stone, IAEA, INDC(NDS)-0833, 2021).", "At Au the isomer shift comes out as +0.14 mm/s.", "At Au the calculation gives a contact hyperfine field of zero.", "By Löwdin's projections in the DFT code, Au's d orbitals hold 9.07 electrons, and dxy + dx²−y² − (dxz + dyz)/2 − dz² is +0.28, with z along the axis of Vzz. These counts move charge from anions to cations, so they compare only between sites with like neighbours, and to about 0.03 electron. A positive imbalance makes Vzz more positive, but uneven p orbitals, which aren't counted, often outweigh it.", "The isomer shift is against a source in Pt, from the density at the nucleus by a straight line that is fitted to the measured shifts of 12 sites. It misses those by nearly a fifth of their range, so the shift isn't given as a value.", "The remaining notes are on the crystal's structure and ground state.", "The electrons with a U may settle in several states, and this is the lowest that a search found in this cell."]}, "run_times": {"this_property": ["r²SCAN single point with electric field gradients (14 atoms, 240 k-points, spin-polarised): 3.4 min on 4 vCPUs (Intel Xeon).", "r²SCAN single point (14 atoms, 72 k-points, spin-polarised): 37 s on 4 vCPUs (AMD EPYC).", "r²SCAN single point, 2 runs (14 atoms, 240 k-points, spin-polarised): 35 to 39 s each on 16 vCPUs (AMD EPYC).", "Together these used 36 vCPU-minutes."]}}